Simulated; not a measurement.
{"formula": "BaIn2Sn6", "space_group": "Immm", "property": "orbital make-up of the electronic states", "method": {"name": "r²SCAN, with Löwdin's projections of the states", "program": "our DFT code", "known_error": "In our tests on 61 crystals, our DFT code and VASP agreed within 0.05 eV on a centre and 1 point on a share nine times in ten, but another choice of orbitals often changes a share by 10 to 60% of itself, and typically moves a centre by 0.1 eV, or by 0.3 for an early metal's d and 0.7 for a metal's p."}, "notes": ["Our DFT code projects the states on free atoms' orbitals, made orthogonal by Löwdin's method, and our own script averages over energy, so counts and shares are approximate.", "A shell's centre is the mean energy of the middle 80% of its filled states, over all its element's atoms, and its marks are the means around their 10% and 90% points. Its count includes its share of the bonds, so a formally empty shell has one too.", "Energies are from the Fermi level, and states are counted down to −17 eV. A shell may have gaps between its marks, so its centre is a mean and needn't be a level. Weight in a distant band can pull a mark far out, and the centre too.", "Densities of states are of both spins, and are converged to about 5%, except beside narrow peaks and in dips. Those at the Fermi level are averaged over about 0.1 eV, so beside a steep edge they take in its tail.", "The rest of the states lies in shells that aren't named, such as most elements' outer s, or in no orbital, as between the atoms. Most metals' empty p shells aren't projected on, so their neighbours' counts and shares take in part of that weight.", "The empty d shell of Ba is projected on for the shares, and not for the counts.", "The d shell of Ba is wide enough to take in part of the neighbours' states, so its weight at the Fermi level can be too high.", "These states are calculated without spin–orbit coupling, which would split Ba 5p, In 5p and Sn 5p.", "The remaining notes are on the crystal's structure and ground state.", "r²SCAN puts grey tin, the reference for Sn, about 0.1 eV per atom too far below white tin, the metal (against the real difference in Mehl et al., arXiv:2010.07168). So a metal's formation energy can be about 0.1 eV too high for each Sn atom, as our fit to measured intermetallics also finds, with a wide scatter. That changes its energy above the hull only where elemental Sn is a competing phase."], "values": {"filled_shells": {"Ba 5p": {"electrons_per_atom": 6.0, "centre_eV": -14.56, "lower_mark_eV": -14.6, "upper_mark_eV": -14.5}, "In 5s": {"electrons_per_atom": 1.5, "centre_eV": -4.37, "lower_mark_eV": -8.3, "upper_mark_eV": -1.0}, "In 5p": {"electrons_per_atom": 1.6, "centre_eV": -3.98, "lower_mark_eV": -9.3, "upper_mark_eV": -0.7}, "Sn 5s": {"electrons_per_atom": 1.6, "centre_eV": -7.05, "lower_mark_eV": -9.7, "upper_mark_eV": -2.4}, "Sn 5p": {"electrons_per_atom": 2.6, "centre_eV": -3.0, "lower_mark_eV": -7.4, "upper_mark_eV": -0.8}}, "states_at_the_fermi_level_per_eV_per_atom": 0.43, "mean_states_per_eV_per_atom_in_ranges_from_the_fermi_level": {"−1.5 to 0 eV": 0.42, "−0.3 to 0 eV": 0.42, "0 to 0.3 eV": 0.44, "0 to 1.5 eV": 0.56}, "shares_at_the_fermi_level_percent": {"Sn 5p": 51, "Sn 5s": 15, "In 5p": 12, "Ba 5d": 11, "In 5s": 8, "the rest": 4}, "states_at_the_fermi_level_per_eV_per_atom_of_its_element": {"Ba 5d": 0.41, "In 5s": 0.15, "In 5p": 0.23, "Sn 5s": 0.096, "Sn 5p": 0.33}}, "structure": {"cell": {"a": 4.8, "b": 7.871, "c": 15.32}, "sites": [["Ba", "2a", 0, 0, 0], ["In", "4j", 0.5, 0, 0.391], ["Sn", "4h", 0, 0.1826, 0.5], ["Sn", "8l", 0, 0.3077, 0.3007]], "relaxed_in": "r²SCAN", "starting_structure": "a calculated one from the Alexandria database"}, "ground_state": {"method": "r²SCAN", "program": "our DFT code", "energy_above_hull_meV_per_atom": 158, "magnetic_order": "none"}, "notes_on_the_results": {"notes": ["Within 1.5 eV of the Fermi level the density of states, per eV and atom and averaged over about 0.1 eV, is highest (0.74) at the upper end of that range. Within 1.5 eV of the Fermi level it is lowest (0.36) at −0.75 eV."]}, "run_times": {"this_property": ["Our DFT code, r²SCAN single point with density of states, 2 runs (9 atoms, 8×8×8 k-mesh, 14×14×14 k-mesh for the density of states): 54 to 81 s each on 16 vCPUs.", "Of these, the runs added for the analysis of the shells (methods run: r²SCAN) used 22 vCPU-minutes.", "Of these, the runs added for the analysis of the Fermi level (methods run: r²SCAN) used 14 vCPU-minutes.", "A calculation may also rest on runs that weren't added for it."]}}